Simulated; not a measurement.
{"formula": "CaAcAsH2", "space_group": "Cmcm", "property": "Bader charges", "method": {"name": "r²SCAN, with Bader's analysis of the density", "program": "our DFT code", "known_error": "In our tests on over 100 crystals, our DFT code's and VASP's mean charges of an element differed by 0.01 e in the median, and by about 0.3 e at most, in perchlorates, where our DFT code's match a calculation with all the electrons."}, "notes": ["A Bader charge is not an oxidation state: in a salt it's usually smaller, and in an alloy it also counts how the atoms share the space.", "Our own script averages the atoms' charges, and gives any maximum of the density on a bond between two like atoms of a non-metal or metalloid to those atoms.", "The values leave out spin–orbit coupling."], "values": {"mean_charges_e": {"Ca": 1.4, "Ac": 1.93, "As": -1.87, "H": -0.73}, "mean_basin_volumes_Å3": {"Ca": 13.6, "Ac": 25.6, "As": 37.5, "H": 10.6}}, "structure": {"cell": {"a": 4.202, "b": 12.181, "c": 7.647}, "sites": [["Ca", "4a", 0, 0, 0], ["Ac", "4c", 0, 0.2683, 0.25], ["As", "4c", 0, 0.5643, 0.25], ["H", "8f", 0, 0.1839, 0.5686]], "relaxed_in": "r²SCAN", "starting_structure": "a calculated one from the Alexandria database"}, "ground_state": {"method": "r²SCAN", "program": "our DFT code", "energy_above_hull_meV_per_atom": 15, "magnetic_order": "none"}, "notes_on_the_results": {"notes": ["The remaining notes are on the crystal's structure and ground state.", "At its size, the gap in r²SCAN is typically 20 to 40% too narrow, by our tests, and can be under half the real one."]}, "run_times": {"this_property": ["Our DFT code, r²SCAN single point with Bader charges (10 atoms, 225 k-points): 27 s on 4 vCPUs (Intel Xeon)."]}}